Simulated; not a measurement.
{"formula": "Ba2BiScO6", "space_group": "Fm-3m", "property": "band gap", "method": {"name": "HSE06, without phonons or spin–orbit coupling, but for the values that name the coupling", "program": "dft", "known_error": "In our tests on 150 semiconductors to which it gave 1 to 4 eV, HSE06 missed the measured gap by 0.3 eV on average, and was up to about 1 eV too narrow in ionic ones."}, "notes": ["The change that spin–orbit coupling makes to the gap is from HSE06 made self-consistent with it."], "structure": {"cell": {"a": 8.383}, "sites": [["Ba", "8c", 0.25, 0.25, 0.25], ["Bi", "4a", 0, 0, 0], ["Sc", "4b", 0.5, 0.5, 0.5], ["O", "24e", 0.2499, 0, 0]], "relaxed_in": "r²SCAN", "starting_structure": "a calculated one, made by putting other elements into a structure from the Materials Project or the Crystallography Open Database and relaxing it with the learned potential PET-OMat"}, "values": {"band_gap_eV": 3.47, "gap_type": "indirect, but nearly direct", "valence_top_at": "Γ", "conduction_bottom_at": "X", "least_direct_gap_eV": 3.48, "least_direct_gap_at": "Γ", "band_gap_with_spin_orbit_eV": 3.5, "least_direct_gap_with_spin_orbit_eV": 3.52}, "ground_state": {"method": "r²SCAN", "program": "dft", "energy_above_hull_meV_per_atom": 0, "band_gap_eV": 2.38, "band_gap_with_spin_orbit_eV": 2.41, "magnetic_order": "none"}, "notes_on_the_results": {"notes": ["The remaining notes are on the crystal's structure and ground state.", "The crystal's relaxation began in space group R-3 with 10 atoms in the primitive cell, and ended within 0.03 Å of the higher symmetry of space group Fm-3m."]}, "run_times": {"this_property": ["HSE06 single point (10 atoms, 4×4×4 k-mesh): 9 s on 16 vCPUs (AMD EPYC).", "HSE06 single point with band energies (10 atoms, 3×3×3 k-mesh, bands at 1 k-point): 11 s on 16 vCPUs (AMD EPYC).", "HSE06+SOC single point with band energies (10 atoms, 3×3×3 k-mesh, bands at 1 k-point): 45 s on 16 vCPUs (AMD EPYC).", "Together these used 17 vCPU-minutes."]}}